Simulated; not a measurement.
{"formula": "BaAl4Se7", "space_group": "Pc", "property": "relaxed structure and ground state", "method": {"name": "rev-vdW-DF2", "program": "VASP 6.6.1", "in_general": "The crystal is relaxed with density functional theory in VASP, a plane-wave PAW code, using rev-vdW-DF2, a nonlocal van der Waals functional, with spin. DFT starts from a learned potential's guess (PET-MAD or PET-OMat) where that lies near the starting structure, and from the starting structure too where the guess goes far. A few collinear magnetic orders are tried wherever a moment survives, and the relaxation keeps the starting symmetry unless such an order lowers it. All this is at 0 K, for perfectly ordered crystals, without zero-point energy, spin–orbit coupling or a Hubbard U. VASP gives the energies, forces and stresses, and our own optimiser moves the atoms and the cell, with the stress corrected for the finite cutoff."}, "values": {"volume_Å3_per_atom": 26.31, "density_g_per_cm3": 4.2, "formation_energy_eV_per_atom": -1.128, "band_gap_eV": 2.44, "least_direct_gap_eV": 2.44, "magnetic_order": "none"}, "structure": {"cell": {"a": 7.672, "b": 6.54, "c": 14.719, "beta": 121.22}, "sites": [["Ba", "2a", 0, 0.1507, 0], ["Al", "2a", 0.074, 0.3424, 0.3203], ["Al", "2a", 0.3291, 0.1362, 0.8214], ["Al", "2a", 0.559, 0.334, 0.3057], ["Al", "2a", 0.567, 0.4909, 0.0454], ["Se", "2a", -0.0009, -0.005, 0.2692], ["Se", "2a", 0.2402, 0.393, 0.5058], ["Se", "2a", 0.2379, 0.4824, 0.7384], ["Se", "2a", 0.4655, 0.0096, 0.222], ["Se", "2a", 0.5653, 0.1361, 0.0079], ["Se", "2a", 0.7494, 0.4715, 0.7425], ["Se", "2a", 0.7834, 0.3468, 0.4932]], "relaxed_in": "rev-vdW-DF2", "starting_structure": "a measured one from the Crystallography Open Database", "before_relaxation": {"space_group": "Pc", "cell": {"a": 7.556, "b": 6.452, "c": 14.574, "beta": 121.23}, "sites": [["Ba", "2a", 0, 0.1407, 0], ["Al", "2a", 0.0733, 0.3463, 0.3164], ["Al", "2a", 0.3305, 0.1349, 0.8208], ["Al", "2a", 0.5577, 0.3379, 0.304], ["Al", "2a", 0.5623, 0.4901, 0.0431], ["Se", "2a", 0.0007, 0.0005, 0.2641], ["Se", "2a", 0.236, 0.3924, 0.5004], ["Se", "2a", 0.2373, 0.4784, 0.7371], ["Se", "2a", 0.472, 0.0114, 0.2268], ["Se", "2a", 0.5533, 0.1367, 0.0043], ["Se", "2a", 0.7458, 0.474, 0.7389], ["Se", "2a", 0.775, 0.353, 0.4914]]}}, "measured": ["Measured at 93 K: a = 7.556 Å, b = 6.452 Å, c = 14.574 Å and β = 121.23° (Mei et al., Dalton Transactions, 2011; COD 7015593). The relaxed volume is 4.0% larger. In the measured cell, the relaxed fractional coordinates put every atom within 0.09 Å of its measured place."], "notes_on_the_results": {"notes": ["Relaxed BaAl₄Se₇: space group Pc, 24 atoms in the primitive cell, 26.31 Å³ per atom, 4.20 g/cm³", "Neighbours: Ba has 12 Se at 3.40 to 4.28 Å [BaSe₁₂ anticuboctahedron; 1 more Se at 5.11 Å]. Al1, Al2, Al3 and Al4 have 4 Se at 2.36 to 2.50 Å [AlSe₄ tetrahedron, angles 98 to 126°]. Se1, Se2 and Se4 have 2 Al at 2.36 to 2.39 Å (99 to 102° apart) and 2 Ba (1 at 3.48 to 3.53 and 1 at 3.99 to 4.15 Å). Se3 and Se6 have 3 Al at 2.43 to 2.50 Å and 1 Ba at 3.84 to 3.86 Å. Se5 has 2 Al at 2.38 Å (100° apart) and 1 Ba at 3.40 Å. Se7 has 2 Al at 2.38 and 2.41 Å (100° apart) and 2 Ba at 3.63 and 3.66 Å. The shortest Al–Al distance is 3.61 Å.", "Formation energy: −1.128 eV per atom, from bcc Ba (space group Im-3m), fcc Al (space group Fm-3m) and trigonal Se (space group P3_121).", "Magnetism: no moments survive from a start with parallel spins.", "Band gap (rev-vdW-DF2): 2.44 eV, direct, at the zone-boundary point k = (0, 0.5, 0). Here k is in the reciprocal axes of the conventional cell."]}, "run_times": {"this_calculation": ["The learned potential PET-MAD, first guess at the structure, which DFT may not use (24 atoms): 9 s on 4 vCPUs (AMD EPYC).", "VASP, rev-vdW-DF2 single point, 2 runs (24 atoms): 90 s (36 k-points) and 1.9 min (8 k-points, spin-polarised, light settings) on 32 vCPUs (AMD EPYC).", "The learned potential PET-OMat, finite-difference Hessian to precondition DFT's relaxation (24 atoms): 14 s on 4 vCPUs (AMD EPYC).", "VASP, rev-vdW-DF2 relaxation (24 atoms, 8 k-points, 4 steps): 2.9 min on 32 vCPUs (Intel Xeon).", "VASP, rev-vdW-DF2 single point with band energies (24 atoms, 18 k-points, bands at 69 k-points): 3.8 min on 32 vCPUs (AMD EPYC).", "Together these used 5.5 vCPU-hours."]}}